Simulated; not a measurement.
{"formula": "Ba6Ir5O16", "space_group": "Cmce", "property": "magnetic moments under pressure", "method": {"name": "r²SCAN, from cells of slightly less and more volume with the shape and atoms relaxed, at 0 K", "program": "dft", "known_error": "In our tests of r²SCAN on three strongly magnetic metals, the net moment's fall with pressure was within 12% of the measured one in two of them, but three times too small in YFe₂, and in 29 crystals whose d ln m/d ln V was 1 or more, another meta-GGA found no magnetic order in half, and typically differed by a factor of two in the rest."}, "notes": ["The values leave out spin–orbit coupling.", "The remaining notes are on the crystal's structure and ground state.", "Without a U, r²SCAN can turn an insulating oxide or halide with moments into a metal.", "r²SCAN can give a metal moments that are too large, or that the real one lacks, and can choose the wrong order."], "caution": "Some of these results are doubtful; see the notes after them.", "structure": {"cell": {"a": 5.773, "b": 13.265, "c": 21.007}, "sites": [["Ba", "8f", 0, 0.0902, 0.3235], ["Ba", "8f", 0, 0.1139, 0.8319], ["Ba", "8f", 0, 0.1425, 0.5219], ["Ir", "4a", 0, 0, 0], ["Ir", "8f", 0, 0.1265, 0.0946], ["Ir", "8f", 0, 0.2483, 0.1857], ["O", "8e", 0.25, 0.2467, 0.25], ["O", "8f", 0, 0.0894, 0.1897], ["O", "8f", 0, 0.1043, 0.6891], ["O", "8f", 0, 0.1549, 0.0002], ["O", "16g", 0.2297, 0.2393, 0.1142], ["O", "16g", 0.2323, 0.0171, 0.0725]], "relaxed_in": "r²SCAN", "starting_structure": "a guess, made by putting other elements into another crystal's structure, and relaxing or resizing it with learned potentials"}, "values": {"log_moment_slope_with_log_volume": null, "hydrostatic_bulk_modulus_GPa": 95.9}, "ground_state": {"method": "r²SCAN", "program": "dft", "energy_above_hull_meV_per_atom": 0, "magnetic_order": "ferromagnetic", "kind_of_order_is_decided_in_this_method": false}, "notes_on_the_results": {"notes": ["With 2% less and more volume (steps of 0.02 in ln V), and the shape and atoms relaxed, in the same magnetic order, the pressure changes by +2.04 and −1.80 GPa, which is a bulk modulus of 95.9 GPa. Each 1% of volume changes a by 0.34%, b by 0.21% and c by 0.45%.", "The moments are too weak for a slope, at 0.042 μB per atom. From the squeezed cell to the stretched one, the integral of the spin density's size is 0.042, 0.042 and 0.042 μB per atom.", "Its elastic constants didn't settle whether the structure is mechanically stable, and these results are for it with its symmetry kept.", "The remaining notes are on the crystal's structure and ground state.", "The crystal's relaxation began in space group Cmc2_1 with 54 atoms in the primitive cell, and ended within 0.03 Å of the higher symmetry of space group Cmce.", "The magnetic order is undecided, since the lowest states are too close to rank with confidence.", "The ground state's Fermi level lies about 0.5 eV below a gap of about 0.3 eV, with 6 holes between them for every 54 atoms.", "Spin–orbit coupling takes the ground state's density of states at the Fermi level from 0.27 to 0.38 per eV per atom."]}, "run_times": {"this_property": ["r²SCAN relaxation in a fixed cell, 8 runs (54 atoms, 120 k-points, spin-polarised): from 6.1 min (4 steps) to 13 min (8 steps) on 16 vCPUs (AMD EPYC), summing to 78 min."]}}